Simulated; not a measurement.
{"series": "Permittivity and gap: perovskite SrMO₃ with 1 Zn for Sr in 8 formula units, stress-free", "what_changes": "M", "about": "These values are gathered from the members' own records, and the series may have further members that aren't given here. A pair of members is compared in the methods that have both. The methods disagree on it if two put it in opposite orders, each by more than any stated margin, and it's otherwise too close to tell if one is within that margin. Signs are counted likewise. A percentage is null where the mean size is within the margin. Agreement between methods doesn't show that they're right.", "quantities": [{"quantity": "1000 over the mean static permittivity", "methods_and_checks": [{"for": ["Hf", "Zr"], "about": "DFT in VASP at 0 K, in small ordered cells, from structures that the learned potential PET-MAD proposed. Each functional has its own relaxations. A ferroelectric cell's permittivity is that of one frozen domain. So a dopant or strain that makes it more polar can lower it here, and yet raise it at room temperature, by bringing the Curie point nearer. No such permittivity has a check against measurements. Of the checks against measurements that bear on such cells, r²SCAN+rVV10 passed 2 and missed 1, as the members' records say. It missed the check of changes with doping and alloying. A doped cell is one arrangement in one shape of cell, either of which can decide the sign of a change."}, {"for": ["Ti"], "about": "DFT in VASP at 0 K, in small ordered cells, from structures that the learned potential PET-MAD proposed. Each functional has its own relaxations. A ferroelectric cell's permittivity is that of one frozen domain. So a dopant or strain that makes it more polar can lower it here, and yet raise it at room temperature, by bringing the Curie point nearer. No such permittivity has a check against measurements. Of the checks against measurements that bear on such cells, r²SCAN+rVV10 passed 2 and missed 3, as the members' records say. It missed the check of changes with doping and alloying. A doped cell is one arrangement in one shape of cell, either of which can decide the sign of a change. Undoped SrTiO₃ is slightly ferroelectric here in r²SCAN+rVV10 and PBEsol, but not in the LDA, so a change that undoes this can raise its permittivity. The real crystal isn't polar even when cold, because of its ions' quantum motion, which is left out here."}], "members": [{"member": "Hf", "note": "By formal charges, its ions' shifts give a polarisation in µC/cm² of 12.6 in r²SCAN+rVV10, 13.5 in PBEsol and 14 in the LDA.", "r²SCAN+rVV10": 40.0, "PBEsol": 37.3, "LDA": 39.8}, {"member": "Ti", "note": "By formal charges, its ions' shifts give a polarisation in µC/cm² of 29.3 in r²SCAN+rVV10, 30.2 in PBEsol and 27.6 in the LDA. Its own record lists a doubt.", "r²SCAN+rVV10": 10.9, "PBEsol": 9.2, "LDA": 12.2}, {"member": "Zr", "note": "By formal charges, its ions' shifts give a polarisation in µC/cm² of 14.5 in r²SCAN+rVV10, 15.3 in PBEsol and 15.6 in the LDA. Its own record lists a doubt.", "r²SCAN+rVV10": 32.9, "PBEsol": 30.8, "LDA": 34.5}], "agreement": {"margin": 0.5, "all methods": {"on_each_member's_sign": {"agree": 3, "disagree": 0}, "on_each_pair's_order": {"agree": 3, "disagree": 0}}, "PBEsol against r²SCAN+rVV10": {"on_each_member's_sign": {"agree": 3, "disagree": 0}, "on_each_pair's_order": {"agree": 3, "disagree": 0}, "mean_difference": -2.17, "mean_absolute_difference_as_percent_of_the_mean_size": 7.8, "mean_absolute_difference_in_changes_between_members_as_percent_of_their_mean_size": 3.4}, "LDA against r²SCAN+rVV10": {"on_each_member's_sign": {"agree": 3, "disagree": 0}, "on_each_pair's_order": {"agree": 3, "disagree": 0}, "mean_difference": 0.9, "mean_absolute_difference_as_percent_of_the_mean_size": 3.7, "mean_absolute_difference_in_changes_between_members_as_percent_of_their_mean_size": 6.2}}}, {"quantity": "the permittivity between fields of ±1 MV/cm along the most polarisable axis", "methods_and_checks": [{"for": ["Hf", "Zr"], "about": "DFT in VASP at 0 K, in small ordered cells, from structures that the learned potential PET-MAD proposed. Each functional has its own relaxations. For such cells it has no check against measurements. A doped cell is one arrangement in one shape of cell, either of which can decide the sign of a change."}, {"for": ["Ti"], "about": "DFT in VASP at 0 K, in small ordered cells, from structures that the learned potential PET-MAD proposed. Each functional has its own relaxations. Of the checks against measurements that bear on such cells, r²SCAN+rVV10 passed none and missed 1, as the members' records say. A doped cell is one arrangement in one shape of cell, either of which can decide the sign of a change."}], "members": [{"member": "Hf", "r²SCAN+rVV10": 24.8, "PBEsol": 26.9, "LDA": 25.3}, {"member": "Ti", "note": "Its own record lists a doubt.", "r²SCAN+rVV10": 124.0, "PBEsol": 137.0, "LDA": 115.0}, {"member": "Zr", "note": "Its own record lists a doubt.", "r²SCAN+rVV10": 30.8, "PBEsol": 33.1, "LDA": 29.3}], "agreement": {"margin": 3.4, "all methods": {"on_each_member's_sign": {"agree": 3, "disagree": 0}, "on_each_pair's_order": {"agree": 3, "disagree": 0}}, "PBEsol against r²SCAN+rVV10": {"on_each_member's_sign": {"agree": 3, "disagree": 0}, "on_each_pair's_order": {"agree": 3, "disagree": 0}, "mean_difference": 5.8, "mean_absolute_difference_as_percent_of_the_mean_size": 9.7, "mean_absolute_difference_in_changes_between_members_as_percent_of_their_mean_size": 11.0}, "LDA against r²SCAN+rVV10": {"on_each_member's_sign": {"agree": 3, "disagree": 0}, "on_each_pair's_order": {"agree": 3, "disagree": 0}, "mean_difference": -3.33, "mean_absolute_difference_as_percent_of_the_mean_size": 6.1, "mean_absolute_difference_in_changes_between_members_as_percent_of_their_mean_size": 9.6}}}, {"quantity": "the gap, in eV", "methods_and_checks": ["DFT in VASP at 0 K, in small ordered cells, from structures that the learned potential PET-MAD proposed. Each functional has its own relaxations, but for the hybrids and any G₀W₀, which are on the r²SCAN+rVV10 structures. Of the checks against measurements that bear on such cells, HSE06 passed 1 and missed none, as the members' records say. A doped cell is one arrangement in one shape of cell, either of which can decide the sign of a change."], "members": [{"member": "Hf", "r²SCAN+rVV10": 4.69, "PBEsol": 4.14, "LDA": 4.2, "HSE06": 5.8, "dielectric-dependent hybrid": 6.3}, {"member": "Ti", "note": "Its own record lists a doubt.", "r²SCAN+rVV10": 2.6, "PBEsol": 2.22, "LDA": 2.17, "HSE06": 3.74, "dielectric-dependent hybrid": 3.74}, {"member": "Zr", "note": "Its own record lists a doubt.", "r²SCAN+rVV10": 4.29, "PBEsol": 3.76, "LDA": 3.81, "HSE06": 5.36, "dielectric-dependent hybrid": 5.77}], "agreement": {"margin": 0.02, "all methods": {"on_each_member's_sign": {"agree": 3, "disagree": 0}, "on_each_pair's_order": {"agree": 3, "disagree": 0}}, "PBEsol against r²SCAN+rVV10": {"on_each_member's_sign": {"agree": 3, "disagree": 0}, "on_each_pair's_order": {"agree": 3, "disagree": 0}, "mean_difference": -0.487, "mean_absolute_difference_as_percent_of_the_mean_size": 12.6, "mean_absolute_difference_in_changes_between_members_as_percent_of_their_mean_size": 8.1}, "LDA against r²SCAN+rVV10": {"on_each_member's_sign": {"agree": 3, "disagree": 0}, "on_each_pair's_order": {"agree": 3, "disagree": 0}, "mean_difference": -0.467, "mean_absolute_difference_as_percent_of_the_mean_size": 12.1, "mean_absolute_difference_in_changes_between_members_as_percent_of_their_mean_size": 2.9}, "HSE06 against r²SCAN+rVV10": {"on_each_member's_sign": {"agree": 3, "disagree": 0}, "on_each_pair's_order": {"agree": 3, "disagree": 0}, "mean_difference": 1.11, "mean_absolute_difference_as_percent_of_the_mean_size": 28.7, "mean_absolute_difference_in_changes_between_members_as_percent_of_their_mean_size": 3.3}, "dielectric-dependent hybrid against r²SCAN+rVV10": {"on_each_member's_sign": {"agree": 3, "disagree": 0}, "on_each_pair's_order": {"agree": 3, "disagree": 0}, "mean_difference": 1.41, "mean_absolute_difference_as_percent_of_the_mean_size": 36.5, "mean_absolute_difference_in_changes_between_members_as_percent_of_their_mean_size": 22.5}}}]}